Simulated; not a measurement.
{"formula": "C14H8AgN5", "space_group": "C2/c", "property": "effective masses", "method": {"name": "r²SCAN+rVV10 without spin–orbit coupling or phonons, as the bare bands' conductivity masses, averaged over each edge's carriers at 300 K", "program": "The DFT code and BoltzTraP2 26.3.1", "known_error": "We have no test on bands as narrow as its holes', whose masses depend strongly on the functional, and whose real carriers often hop as small polarons, while in our tests the electrons' masses of 12 semiconductors were 8% off HSE06's."}, "notes": ["A carrier's mass is the harmonic mean over directions.", "The distance to the next band is the least at one k-point, among the states within 0.1 eV of the edge.", "Values are capped at 50 mₑ. A heavier mass is only rough, and the interpolation's noise can make it far too light.", "Coordinates of k are in the reciprocal axes of the conventional cell.", "The remaining notes are on the crystal's structure and ground state.", "The gap in r²SCAN+rVV10 is typically 20 to 30% too narrow, by our tests."], "values": {"electron_mass_mₑ": 1.9, "electron_masses_by_direction_mₑ": {"at 9° from [101]": 0.7, "at 10° from [10−1]": 8.4, "along b": 43}, "electron_mass_within_layers_mₑ": 1.3, "electron_density_of_states_mass_mₑ": 4.5, "effective_density_of_conduction_states_at_300_K_per_cm3": 2.4e+20, "conduction_bottom_at": "zone-boundary point k = (0, 1, 0)", "distance_to_the_next_conduction_band_eV": 0.09, "hole_mass_mₑ": 7.1, "hole_masses_by_direction_mₑ": {"along a": 2.8, "normal to the ab plane": 17, "along b": "over 50"}, "hole_mass_within_layers_mₑ": 4.8, "hole_density_of_states_mass_mₑ": 8.7, "effective_density_of_valence_states_at_300_K_per_cm3": 6.4e+20, "valence_top_at": "zone-boundary point k = (0.5, 0.5, 0)", "distance_to_the_next_valence_band_eV": 0.0}, "structure": {"cell": {"a": 7.148, "b": 16.856, "c": 9.928, "beta": 97.48}, "sites": [["Ag", "4e", 0, 0.0736, 0.25], ["C", "4e", 0, 0.7605, 0.25], ["C", "4e", 0, 0.8436, 0.25], ["C", "8f", 0.0608, 0.4285, 0.3156], ["C", "8f", 0.0978, 0.359, 0.3914], ["C", "8f", 0.145, 0.4982, 0.3695], ["C", "8f", 0.1601, 0.2802, 0.8101], ["C", "8f", 0.2185, 0.3621, 0.512], ["C", "8f", 0.2382, 0.0037, 0.5081], ["N", "4e", 0, 0.9126, 0.25], ["N", "8f", 0.1999, 0.0707, 0.4376], ["N", "8f", 0.2045, 0.1863, 0.1419], ["H", "8f", 0.0326, 0.303, 0.3588], ["H", "8f", 0.1239, 0.4457, 0.8171], ["H", "8f", 0.1715, 0.0499, 0.9648], ["H", "8f", 0.2523, 0.3091, 0.5718]], "relaxed_in": "r²SCAN+rVV10", "starting_structure": "a measured one from the Crystallography Open Database"}, "ground_state": {"method": "r²SCAN+rVV10", "program": "dft", "energy_above_hull_meV_per_atom": 308, "magnetic_order": "none"}, "notes_on_the_results": {"notes": ["Holes, whose edge lies at the zone-boundary point k = (0.5, 0.5, 0): 2.79 mₑ along a, 17.4 normal to the ab plane and 120 along b, with a harmonic mean of 7.08. Within the layers the mass runs from 2.79 mₑ along a to 17.4 normal to the ab plane, with a harmonic mean of 4.81. Their density-of-states mass, with all bands and valleys, is 8.69 mₑ. At the edge's own wavevector, the next band lies 0.05 eV lower. Among the states within 0.1 eV of the edge, that vertical distance falls to zero.", "The remaining notes are on the crystal's structure and ground state.", "Its volume ends 7% smaller than in the measured structure from which it began. The calculation leaves out thermal and zero-point expansion."]}, "run_times": {"this_property": ["r²SCAN+rVV10 single point with band energies, 5 runs (56 atoms, 24 k-points): from 24 s (bands at 33 k-points) to 76 s (bands at 320 k-points) on 16 vCPUs (AMD EPYC), summing to 4.8 min.", "BoltzTraP2, band interpolation and Boltzmann transport (56 atoms, 6 bands, 476 irreducible k-points): 7 s on 4 vCPUs (AMD EPYC).", "Together these used 77 vCPU-minutes."]}}